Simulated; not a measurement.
{"formula": "Ni9Al2Si", "space_group": "P4/mmm", "property": "relaxed structure and formation energy", "method": {"name": "r²SCAN", "program": "dft", "known_error": "On magnetic metals in our tests, it missed measured formation enthalpies by 0.08 eV per atom and volumes by 2% on average. Its competing phases and elements may have used any of our builds. Put on one zero, their energies agreed within 0.13 meV per atom in nine of ten, but about one magnetic run in fifty ended in another state."}, "notes": ["A learned potential took the relaxation's first steps, and DFT finished it. No distortion of lower symmetry was looked for, except any that an order of spins or orbitals brings, so the crystal may be unstable against one.", "The hull is built from a list of measured and predicted phases of these elements, in the same method. Most of those were relaxed by a learned potential and then loosely by DFT, which in a few left the potential's cell as it was.", "In our tests the cohesive energies of 22 transition metals missed by 0.4 eV per atom on average, and a compound carries its elements' errors in proportion.", "The states at the Fermi level are averaged over about 0.1 eV.", "A label such as Ni1 counts that element's sites, in the structure's order.", "The formation energy is relative to ferromagnetic fcc Ni, fcc Al and diamond Si.", "Our list of phases has no other structure of this formula, so none was compared."], "caution": "Some of these results are doubtful; see the notes after them.", "values": {"formation_energy_eV_per_atom": -0.427, "energy_above_hull_meV_per_atom": 2, "cohesive_energy_eV_per_atom": 4.9, "band_gap_eV": 0.0, "states_at_fermi_level_per_eV_per_atom": 0.62, "unenhanced_sommerfeld_coefficient_mJ_per_K2_per_mol_of_atoms": 1.46, "density_g_per_cm3": 7.84, "volume_Å3_per_atom": 10.77, "magnetic_order": "ferromagnetic", "kind_of_order_is_decided_in_this_method": true, "net_moment_μB_per_formula_unit": 2.15, "dimensions_of_bonding": 3, "is_polar": false, "nearest_neighbours_Å": {"Ni–Ni": 2.44, "Ni–Si": 2.44, "Ni–Al": 2.48}, "neighbours": {"Ni1": "8 Ni at 2.44 Å and 4 Si at 2.48 Å [cuboctahedron]", "Ni2": "8 Ni (4 at 2.48 and 4 at 2.50 Å) and 4 Al at 2.49 Å [cuboctahedron]", "Ni3": "4 Al at 2.48 Å and 8 Ni at 2.50 Å [cuboctahedron]", "Ni4": "8 Ni (2 at 2.44, 4 at 2.48 and 2 at 2.50 Å), 2 Si at 2.44 Å and 2 Al at 2.51 Å [cuboctahedron]", "Al": "12 Ni (4 at 2.48, 4 at 2.49 and 4 at 2.51 Å) [cuboctahedron]", "Si": "12 Ni (8 at 2.44 and 4 at 2.48 Å) [cuboctahedron]"}, "shortest_distances_of_other_pairs_Å": {"Al–Si": 3.49, "Al–Al": 3.51, "Si–Si": 3.51}, "lowest_mixture_of_other_formulas": [{"formula": "Ni6AlSi", "space_group": "P4/mmm", "share_of_atoms": 0.667, "formation_energy_eV_per_atom": -0.431, "structure_is_from": "the Materials Project"}, {"formula": "Ni3Al", "space_group": "Pm-3m", "share_of_atoms": 0.333, "formation_energy_eV_per_atom": -0.424, "structure_is_from": "the Materials Project"}], "energy_above_that_mixture_meV_per_atom": 2}, "structure": {"cell": {"a": 3.507, "c": 10.514}, "sites": [["Ni", "1a", 0, 0, 0], ["Ni", "2e", 0, 0.5, 0.5], ["Ni", "2g", 0, 0, 0.3303], ["Ni", "4i", 0, 0.5, 0.161], ["Al", "2h", 0.5, 0.5, 0.3321], ["Si", "1c", 0.5, 0.5, 0]], "relaxed_in": "r²SCAN", "before_relaxation": {"source": "a calculated one from the Alexandria database", "space_group": "P4/mmm", "cell": {"a": 3.547, "c": 10.627}, "sites": [["Ni", "1a", 0, 0, 0], ["Ni", "2e", 0, 0.5, 0.5], ["Ni", "2g", 0, 0, 0.3301], ["Ni", "4i", 0, 0.5, 0.1607], ["Al", "2h", 0.5, 0.5, 0.3323], ["Si", "1c", 0.5, 0.5, 0]]}}, "notes_on_the_results": {"notes": ["The relaxed crystal is itself among the listed phases, one from Alexandria.", "DFT often gives a metal weak moments that the real one lacks, so this one's may not be real."]}, "run_times": {"relaxation_and_ground_state": ["The learned potential PET-OMat, first guess at the structure, which DFT may not use (12 atoms): 7 s on 4 vCPUs (AMD EPYC).", "r²SCAN single point, 9 runs (12 atoms): from 11 s (100 k-points, spin-polarised) to 37 s (726 k-points) on 4 vCPUs (Intel Xeon), summing to 3.2 min.", "r²SCAN single point (12 atoms, 726 k-points, spin-polarised): 9 s on 16 vCPUs (Intel Xeon).", "r²SCAN relaxation (12 atoms, 288 k-points, spin-polarised, 5 steps): 8 s on 16 vCPUs (AMD EPYC).", "r²SCAN single point with band energies (12 atoms, 726 k-points, bands at 164 k-points, spin-polarised): 41 s on 16 vCPUs (Intel Xeon).", "Together these used 29 vCPU-minutes."]}}